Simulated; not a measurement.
{"formula": "MgHf4SnC2", "space_group": "P-6m2", "property": "Mössbauer parameters", "of": {"nucleus": "119Sn"}, "method": {"name": "r²SCAN", "program": "dft", "known_error": "In our tests its isomer shifts missed 27 measured ones by 0.12 mm/s on average, and its splittings were typically a quarter off, and too large for tin(II)."}, "notes": ["The parameters are for atoms at rest. Velocities are for the γ ray of 23.87 keV. The splitting has the sign of eQVzz, for the excited level's tabulated quadrupole moment Q of −132 mb (Stone, IAEA, INDC(NDS)-0833, 2021).", "The isomer shift is against CaSnO₃ or SnO₂, from the density at the nucleus by a straight line that is fitted to the measured shifts of 27 sites. How well it ranks similar crystals hasn't been tested.", "Spin–orbit coupling is left out, which can move the gradients at and beside Hf and Sn. In our tests it moved some heavy elements' by next to nothing, and Bi's in Bi₂Se₃ by over half."], "structure": {"cell": {"a": 3.31, "c": 14.999}, "sites": [["Mg", "1a", 0, 0, 0], ["Hf", "2g", 0, 0, 0.3399], ["Hf", "2h", "1/3", "2/3", 0.1766], ["Sn", "1d", "1/3", "2/3", 0.5], ["C", "2i", "2/3", "1/3", 0.2584]], "relaxed_in": "r²SCAN", "starting_structure": "a calculated one from the Open Quantum Materials Database"}, "values": {"sites": {"Sn": {"isomer_shift_mm_per_s": 2.02, "quadrupole_splitting_mm_per_s": 2.49, "Vzz_1e21_V_per_m2": -30.0, "asymmetry": 0, "Vzz_axis": "along c"}}}, "ground_state": {"method": "r²SCAN", "program": "dft", "energy_above_hull_meV_per_atom": 39, "magnetic_order": "none"}, "notes_on_the_results": {"notes": ["By Löwdin's projections, Sn's valence shell holds 1.40 s and 2.83 p electrons, of which the p orbital along the axis of Vzz holds 1.21 electrons, and the two across it 0.81 each on average. These counts move charge from anions to cations, so they compare only between sites with like neighbours, and to about 0.03 electron. In our tests such counts followed large changes of a gradient, but not always those of about 10%. In a few test crystals an s electron was worth about +3.6 mm/s of shift, and a p electron −0.4."]}, "run_times": {"this_property": ["r²SCAN single point with electric field gradients (8 atoms, 3,750 k-points): 25 s on 16 vCPUs (AMD EPYC).", "r²SCAN single point with electric field gradients (8 atoms, 1,805 k-points): 38 s on 4 vCPUs (AMD EPYC).", "r²SCAN single point (8 atoms, 900 k-points): 37 s on 4 vCPUs (AMD EPYC).", "Together these used 12 vCPU-minutes."]}}